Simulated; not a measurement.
{"formula": "Ta2Co", "space_group": "I4/mcm", "property": "phonon-limited electrical resistivity", "method": {"name": "Harmonic phonons and their coupling to the electrons by linear response in PBEsol, with spin–orbit coupling, and then the Boltzmann equation, whose result our own script scales to the converged plasma energy", "program": "dft", "known_error": "In our tests on 16 heavy metals it gave 0.6 to 1.3 times the measured resistivities, and typically 0.85 times."}, "notes": ["The mesh of phonons stands for a supercell 15 Å wide. The electrons' smearing of 0.4 eV, with which the phonons were calculated, can hide a weak charge-density wave. For the sums over the Fermi surface, the phonons and their coupling were interpolated onto a much denser mesh.", "The resistivity that is given without an axis is the inverse of the conductivity's mean over directions, the mean free path is a mean too, and the plasma energy a root mean square.", "In our tests on 19 superconductors, which were without spin–orbit coupling, λ in PBEsol missed the value inferred from experiment by a factor of 1.4 on average.", "It's in PBEsol since the DFT code's linear response in r²SCAN doesn't take spin–orbit coupling."], "caution": "Some of these results are doubtful; see the notes after them.", "structure": {"cell": {"a": 6.079, "c": 4.966}, "sites": [["Ta", "8h", 0.1614, 0.6614, 0], ["Co", "4a", 0, 0, 0.25]], "relaxed_in": "r²SCAN", "starting_structure": "a measured one from the Crystallography Open Database"}, "values": {"resistivity_300K_microohm_cm": 52, "resistivity_by_axis_300K_microohm_cm": {"a": 51, "c": 53}, "resistivity_rise_300K_percent_per_K": 0.36, "resistivity_77K_microohm_cm": 8.4, "resistivity_of_8nm_wire_along_best_of_three_axes_300K_microohm_cm": 64, "current_weighted_mean_free_path_300K_nm": 3.0, "drude_lifetime_300K_fs": 8.4, "electronic_thermal_conductivity_by_wiedemann_franz_300K_W_per_m_K": 14, "plasma_energy_eV": 3.3, "plasma_energy_by_axis_eV": {"a": 3.4, "c": 3.3}, "root_mean_square_fermi_speed_1e6_m_per_s": 0.29, "states_of_both_spins_at_fermi_level_per_eV_per_atom": 0.78, "electron_phonon_coupling_lambda": 0.48, "transport_electron_phonon_coupling": 0.49, "phonon_energy_below_which_half_of_the_transport_coupling_lies_meV": 14, "phonon_energy_below_which_half_of_the_resistivity_at_77K_lies_meV": 13}, "ground_state": {"method": "r²SCAN", "program": "dft", "energy_above_hull_meV_per_atom": 0, "magnetic_order": "none"}, "notes_on_the_results": {"notes": ["The values aren't for the structure given, but for the one to which it relaxes again in PBEsol without spin–orbit coupling, where its volume is 1.6% smaller.", "In μΩ cm, the resistivity is 1207 times the transport coupling, λ_tr, over the square of the plasma energy in eV, times 0.96 for how fully 300 K excites the phonons, and times 1.02 for the rest: the current favours the states that scatter least, and the bands change within kT of the Fermi level. The rise with temperature and the value at 77 K are by Ziman's formula, which at 77 K lay 10 to 80% above the full Boltzmann equation in our tests.", "The mean free path is so short that a real crystal's resistivity would begin to saturate, below the value given. The wire is a square one along a, the best of three directions at right angles, whose walls scatter every electron diffusely. Wires in other directions may differ: in our two tests on cubic metals, they gave up to 7% more in NiAl, and about twice as much in ReO₃.", "The mean free path isn't scaled to the converged plasma energy, and its convergence with the mesh for the Fermi surface wasn't checked. With an eighth of the points on the mesh for the Fermi surface, the resistivity comes out 3% lower, and changes by up to 8% along single directions, and the wire's differs by 2%. That is usually mostly the coarser mesh's own error, and no error bar. The full mesh's density of states is within 3% of the converged one. The phonons' own mesh wasn't refined. The phonons were calculated directly at none of the wavevectors that would double the primitive cell, so an instability there could be missed."]}, "run_times": {"this_property": ["PBEsol single point, 2 runs (6 atoms): 5 s (5×5×5 k-mesh) and 8 s (10×10×10 k-mesh) on 4 vCPUs (AMD EPYC).", "PBEsol relaxation (6 atoms, 432 k-points, 5 steps): 8 s on 4 vCPUs (AMD EPYC).", "PBEsol+SOC DFPT electron–phonon coupling with its ground state, Boltzmann resistivity and Eliashberg equations (6 atoms, 6×6×6 k-mesh, 3×3×3 q-mesh, 18×18×18 fine k- and q-mesh): 2.0 h on 60 vCPUs (AMD EPYC).", "Together these used 121 vCPU-hours."]}}